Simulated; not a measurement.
{"formula": "Cs5TaO4Cl2", "space_group": "Amm2", "property": "electric field gradients and quadrupole couplings", "method": {"name": "r²SCAN+rVV10", "program": "dft", "known_error": "In our tests on 74 crystals, 83 quadrupole couplings of various elements lay typically 10% from the measured ones, and within 25% four times in five, though small ones can be far off."}, "notes": ["The gradients are for atoms at rest. Vzz is the tensor's principal value of largest size. A coupling is the size of eQVzz/h, for the isotope's tabulated quadrupole moment Q (Stone, IAEA, INDC(NDS)-0833, 2021). A site's number counts its element's sites in the structure's order.", "Spin–orbit coupling is left out, which can move the gradients at and beside Ta. In our tests it moved some heavy elements' by next to nothing, and Bi's in Bi₂Se₃ by over half.", "The remaining notes are on the crystal's structure and ground state.", "In a wide-gap oxide of Ti, V, Nb, Ta, Mo or W, the gap in r²SCAN+rVV10 is typically 0 to 15% below the measured edge of absorption, by our tests."], "caution": "Some of these results are doubtful; see the notes after them.", "structure": {"cell": {"a": 9.183, "b": 10.878, "c": 7.029}, "sites": [["Cs", "2a", 0, 0, 0], ["Cs", "8f", 0.2939, 0.1781, 0.3676], ["Ta", "2b", 0.5, 0, 0.8746], ["O", "4c", 0.3363, 0, 0.0303], ["O", "4e", 0.5, 0.1393, 0.7195], ["Cl", "4d", 0, 0.1926, 0.6376]], "relaxed_in": "r²SCAN+rVV10", "starting_structure": "a calculated one from the Alexandria database"}, "values": {"sites": {"Cs1": {"Vzz_1e21_V_per_m2": 7.79, "asymmetry": 0.1, "isotope": "133Cs", "quadrupole_coupling_size_MHz": 0.646, "highest_NQR_line_MHz": 0.138}, "Cs2": {"Vzz_1e21_V_per_m2": 6.24, "asymmetry": 0.86, "isotope": "133Cs", "quadrupole_coupling_size_MHz": 0.517, "highest_NQR_line_MHz": 0.102}, "Ta": {"Vzz_1e21_V_per_m2": -3.69, "asymmetry": 0.24, "isotope": "181Ta", "quadrupole_coupling_size_MHz": 283, "highest_NQR_line_MHz": 60.2}, "O1": {"Vzz_1e21_V_per_m2": 1.04, "asymmetry": 0.58, "isotope": "17O", "quadrupole_coupling_size_MHz": 0.644, "highest_NQR_line_MHz": 0.183}, "O2": {"Vzz_1e21_V_per_m2": 0.38, "asymmetry": 0.45, "isotope": "17O", "quadrupole_coupling_size_MHz": 0.235, "highest_NQR_line_MHz": 0.068}, "Cl": {"Vzz_1e21_V_per_m2": -1.87, "asymmetry": 0.4, "Vzz_axis": "at 33° to its shortest bond (to Cs)", "isotope": "35Cl", "quadrupole_coupling_size_MHz": 3.7, "highest_NQR_line_MHz": 1.9}}}, "ground_state": {"method": "r²SCAN+rVV10", "program": "dft", "energy_above_hull_meV_per_atom": 62, "magnetic_order": "none"}, "notes_on_the_results": {"notes": ["By Löwdin's projections, Cl's p orbital along the axis of Vzz holds 1.83 electrons, and the two across it 1.81 each on average. These counts move charge from anions to cations, so they compare only between sites with like neighbours, and to about 0.03 electron. In our tests an imbalance of under 0.2 electron followed the gradient poorly.", "Where the asymmetry is near 1, Vzz's sign and axis say little."]}, "run_times": {"this_property": ["r²SCAN+rVV10 single point with electric field gradients (12 atoms, 120 k-points): 73 s on 4 vCPUs (Intel Xeon).", "r²SCAN+rVV10 single point (12 atoms, 120 k-points): 75 s on 4 vCPUs (Intel Xeon).", "Together these used 9.9 vCPU-minutes."]}}